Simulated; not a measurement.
{"formula": "NdBi2O4I", "space_group": "P4/mmm", "property": "band gap under pressure", "method": {"name": "r²SCAN, from cells of slightly less and more volume with the shape and atoms relaxed, at 0 K", "program": "our DFT code", "known_error": "In our tests of r²SCAN on nine mostly stiff crystals without moments, the gap's dE/d ln V was on average 1.0 eV from the measured one and its dE/dP 7 meV per GPa, though a soft crystal's error per GPa can be many times that; none of those tests used our PAW files with 4f in the core."}, "notes": ["With 4f held in the core, the band edges are those of the other electrons, and the real crystal may have a 4f level between them.", "The slopes leave out spin–orbit coupling, which can change them.", "The remaining notes are on the crystal's structure and ground state.", "Nd is calculated as trivalent, with its 4f electrons held in the core, so their moment and levels are left out. Its PAW file is pslibrary's, regenerated with an added f projector that was set by agreement with VASP.", "The gap in r²SCAN is typically 20 to 30% too narrow, by our tests.", "With spin–orbit coupling a gap in r²SCAN is usually too narrow, so it needn't be nearer the real one than the gap without."], "values": {"gap_slope_with_pressure_meV_per_GPa": 95.2, "gap_slope_with_log_volume_eV": -5.95, "least_direct_gap_slope_with_log_volume_eV": -6.53, "hydrostatic_bulk_modulus_GPa": 62.5}, "structure": {"cell": {"a": 3.978, "c": 9.744}, "sites": [["Nd", "1a", 0, 0, 0], ["Bi", "2h", 0.5, 0.5, 0.2587], ["O", "4i", 0, 0.5, 0.1499], ["I", "1b", 0, 0, 0.5]], "relaxed_in": "r²SCAN", "starting_structure": "a measured one from the Crystallography Open Database"}, "ground_state": {"method": "r²SCAN", "program": "Our DFT code, and our DFT code for spin–orbit coupling", "energy_above_hull_meV_per_atom": 0, "band_gap_eV": 1.64, "band_gap_with_spin_orbit_eV": 1.24, "magnetic_order_without_4f_moments": "none"}, "notes_on_the_results": {"notes": ["With 2% less and more volume (steps of 0.02 in ln V), and the shape and atoms relaxed, the pressure changes by +1.31 and −1.18 GPa, which is a bulk modulus of 62.5 GPa. Each 1% of volume changes a by 0.18% and c by 0.64%.", "The r²SCAN gap changes by +113 meV when squeezed and by −125 meV when stretched, so dE/d ln V is −5.95 eV and dE/dP is 95.2 meV per GPa.", "The least direct gap changes by +124 meV when squeezed and by −137 meV when stretched, so its dE/d ln V is −6.53 eV and its dE/dP is 104.6 meV per GPa.", "The remaining notes are on the crystal's structure and ground state.", "The earlier builds can't add it with PAW files that hold 4f electrons in the core. The two runs' gaps are 1.24 eV with the coupling and 1.64 eV without it, and the gap that is given adds that change to the ground state's own."]}, "run_times": {"this_property": ["Our DFT code, r²SCAN relaxation in a fixed cell, 5 runs (8 atoms, 256 k-points): from 11 s (1 step) to 29 s (4 steps) on 4 vCPUs (AMD EPYC), summing to 94 s.", "Our DFT code, r²SCAN single point with band energies, 3 runs (8 atoms, 64 k-points): from 6 s (bands at 24 k-points) to 8 s (bands at 30 k-points) on 4 vCPUs (AMD EPYC), summing to 22 s.", "Together these used 7.7 vCPU-minutes."]}}